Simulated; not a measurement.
{"formula": "LaMn2CmO6", "space_group": "Pmc2_1", "property": "relaxed structure and formation energy", "method": {"name": "r²SCAN+U (U = 1.7 eV on Mn)", "program": "dft", "known_error": "On oxides and halides with a U in our tests, it missed measured formation enthalpies by 0.03 eV per atom and volumes by 1% on average."}, "notes": ["DFT took every step of the relaxation. No distortion of lower symmetry was looked for, except any that an order of spins or orbitals brings, so the crystal may be unstable against one.", "The values with spin–orbit coupling rest on a further run, with no atom moved and the spins started along c. All the others leave it out. With Pa to Cm we haven't tested the coupling's effect on the formation energy against measurement, and it can differ much between functionals and between programs.", "The hull is built from a list of measured and predicted phases of these elements, in the same method. Most of those were relaxed by a learned potential and then loosely by DFT, which in a few left the potential's cell as it was.", "The energies of the metals with a U, and of O₂, F₂ and Cl₂, each have a shift that is fitted to measured formation enthalpies.", "The density takes Cm's mass number as 247.", "A label such as O1 counts that element's sites, in the structure's order.", "Nearly all the compounds of Cm from which the hull is built are copies of like elements' compounds, so a missing competing phase is likelier than usual.", "Curium has no stable isotope, so this crystal is radioactive.", "In our tests on oxides, the gap in r²SCAN with a U missed measured ones by 0.5 eV on average, and was about as often too wide as too narrow.", "r²SCAN+U can choose the wrong magnetic order, or give one to a crystal that really has none."], "caution": "Some of these results are doubtful; see the notes after them.", "structure": {"cell": {"a": 7.634, "b": 5.47, "c": 5.829}, "sites": [["La", "2a", 0, 0.2387, 0], ["Mn", "4c", 0.2535, 0.2483, 0.4401], ["Cm", "2b", 0.5, 0.2641, 0.8698], ["O", "2a", 0, 0.329, 0.4247], ["O", "2b", 0.5, 0.1534, 0.4674], ["O", "4c", 0.2105, 0.0343, 0.755], ["O", "4c", 0.2992, 0.4676, 0.1262]], "relaxed_in": "r²SCAN+U (U = 1.7 eV on Mn)", "before_relaxation": {"source": "a guess, made by putting other elements into another crystal's structure, with its cell estimated from like compounds, by learned potentials and a fit to DFT's volumes", "space_group": "Pmc2_1", "cell": {"a": 7.669, "b": 5.426, "c": 5.596}, "sites": [["La", "2a", 0, 0.2381, 0], ["Mn", "4c", 0.2521, 0.2481, 0.4352], ["Cm", "2b", 0.5, 0.2659, 0.863], ["O", "2a", 0, 0.3353, 0.4129], ["O", "2b", 0.5, 0.1533, 0.4625], ["O", "4c", 0.2082, 0.0384, 0.7533], ["O", "4c", 0.2988, 0.4658, 0.1191]]}}, "values": {"formation_energy_eV_per_atom": -2.945, "energy_above_hull_meV_per_atom": 5, "band_gap_eV": 0.13, "gap_is_direct": false, "least_direct_gap_eV": 0.17, "density_g_per_cm3": 8.08, "volume_Å3_per_atom": 12.17, "magnetic_order": "ferrimagnetic", "kind_of_order_is_decided_in_this_method": true, "net_moment_μB_per_formula_unit": 1.0, "formation_energy_with_spin_orbit_eV_per_atom": -2.937, "band_gap_with_spin_orbit_eV": 0.14, "dimensions_of_bonding": 3, "is_polar": true, "nearest_neighbours_Å": {"Mn–O": 1.91, "Cm–O": 2.35, "La–O": 2.4}, "neighbours": {"La": "8 O at 2.40 to 2.71 Å [1 more O at 3.14 Å]", "Mn": "6 O at 1.91 to 2.22 Å [MnO₆ octahedron, uneven bonds, angles 86 to 93°]", "Cm": "8 O at 2.35 to 2.63 Å [1 more O at 3.24 Å]", "O1": "2 Mn at 1.99 Å (154° apart) and 2 La at 2.40 and 2.52 Å", "O2": "2 Mn at 1.96 Å (148° apart) and 2 Cm at 2.35 and 2.42 Å", "O3": "2 Mn at 1.91 and 2.20 Å (151° apart), 2 La at 2.42 and 2.65 Å and 1 Cm at 2.63 Å", "O4": "2 Mn at 1.93 and 2.22 Å, 2 Cm at 2.41 and 2.55 Å and 1 La at 2.71 Å"}, "shortest_distances_of_other_pairs_Å": {"Mn–Cm": 3.13, "La–Mn": 3.21, "Mn–Mn": 3.76, "Cm–Cm": 3.89, "La–Cm": 3.89, "La–La": 3.91}, "lowest_mixture_of_other_formulas": [{"formula": "MnCmO3", "space_group": "Pnma", "share_of_atoms": 0.5, "formation_energy_eV_per_atom": -2.889, "structure_is_by_analogy": true}, {"formula": "LaMnO3", "space_group": "Pnma", "share_of_atoms": 0.5, "formation_energy_eV_per_atom": -3.01, "structure_is_from": "the Materials Project"}], "energy_above_that_mixture_meV_per_atom": 5}, "notes_on_the_results": {"notes": ["Through its 8 O, La shares faces with 2 Mn, edges with 2 La, 4 Mn and 2 Cm, and corners with 2 La, 2 Mn and 4 Cm. Through its 6 O, Mn shares faces with 1 La and 1 Cm, edges with 2 La and 2 Cm, and corners with 1 La, 6 Mn (Mn–O–Mn 148 to 154°) and 1 Cm. Through its 8 O, Cm shares faces with 2 Mn, edges with 2 La, 4 Mn and 2 Cm, and corners with 4 La, 2 Mn and 2 Cm.", "The formation energy is relative to double hcp La, Mn's fitted energy, antiferromagnetic distorted double hcp Cm and O₂'s fitted energy.", "Another structure of this formula, one built by analogy with a form of LaCeMn₂O₆, in space group R32, lies 19 meV per atom above the crystal.", "The relaxed crystal is itself among the listed phases, one built by analogy with a form of LaNdMn₂O₆.", "Occupations of the d shells' natural orbitals, out of 1 for each spin, with U = 1.7 eV on Mn: Mn, majority 1.00, 0.99 × 2, 0.95, 0.51 and minority 0.24, 0.14, 0.09, 0.08, 0.06.", "The electrons with a U may settle in several states, and this is the lowest that a search found in this cell.", "The band gap is indirect, from a point near k = (0, 0.25, 0) to Γ. At their nearest, the two edges' k-points lie 0.29 Å⁻¹ apart. Both edges of the gap belong to the majority spin. The least direct gap within one spin lies at Γ. Here k is in the reciprocal axes of the conventional cell.", "Spin–orbit coupling changes the gap by at most a third, and on average narrows the direct gaps by under a third of the least one, so the bands are taken not to be inverted by it."]}, "run_times": {"relaxation_and_ground_state": ["r²SCAN+U single point, 4 runs (20 atoms, spin-polarised): from 43 s (24 k-points, light settings) to 94 s (36 k-points) on 4 vCPUs (Intel Xeon), summing to 4.6 min.", "r²SCAN+U single point, 33 runs (spin-polarised): from 31 s (20 atoms, 120 k-points, light settings) to 4.9 min (20 atoms, 350 k-points) on 16 vCPUs (Intel Xeon), summing to 48 min.", "r²SCAN+U search for the lowest filling of the orbitals, 2 runs (20 atoms, 18 k-points, spin-polarised, light settings): 45 s to 2.4 min each on 4 vCPUs (Intel Xeon).", "r²SCAN+U relaxation, 3 runs (spin-polarised): from 5.1 min (20 atoms, 72 k-points, 9 steps) to 11 min (20 atoms, 180 k-points, 11 steps) on 16 vCPUs (Intel Xeon), summing to 22 min.", "r²SCAN+U single point with band energies, 4 runs (20 atoms, spin-polarised): from 58 s (72 k-points, bands at 21 k-points) to 4.5 min (392 k-points, bands at 118 k-points) on 16 vCPUs (Intel Xeon), summing to 12 min.", "r²SCAN+U+SOC single point with band energies, 2 runs (20 atoms, 72 k-points): 3.8 min (bands at 21 k-points) and 15 min (with a search for the band edges over many further k-points) on 16 vCPUs (Intel Xeon).", "Together these used 28 vCPU-hours."]}}